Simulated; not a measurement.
{"formula": "TiTa4S10", "space_group": "R3m", "property": "plasma frequency and Fermi velocity", "method": {"name": "r²SCAN+rVV10", "program": "The DFT code and BoltzTraP2 26.3.1", "known_error": "In our tests on 28 metals, its plasma frequencies missed the measured ones by 13% in the median and were mostly too high, most of all in the magnets Fe and FeSn, at 1.7 and 2.6 times the measured."}, "notes": ["BoltzTraP2 interpolated the bands from 1344 irreducible k-points. The sums over the Fermi surface are at 300 K, without spin–orbit coupling. The plasma frequency is Drude's, unscreened. All electrons are taken to have one mean free path λ, which isn't calculated. Correlations that make electrons heavier are left out.", "These are the figures of the magnetic order that is given, and can change much with that order.", "The remaining notes are on the crystal's structure and ground state.", "The magnetic orders were compared without spin–orbit coupling, which is strong on Ta, and can change which is lowest."], "caution": "Some of these results are doubtful; see the notes after them.", "values": {"plasma_frequency_eV": 2.05, "rms_fermi_velocity_1e5_m_per_s": 2.41, "resistivity_times_mean_free_path_1e-16_ohm_m2": 32.7, "lowest_plasma_frequency_eV": 0.17, "highest_plasma_frequency_eV": 2.51, "resistivity_times_mean_free_path_along_best_axis_1e-16_ohm_m2": 21.8, "resistivity_times_mean_free_path_along_worst_axis_1e-16_ohm_m2": null, "spin_polarisation_of_current_percent": 20}, "structure": {"cell": {"a": 3.328, "c": 91.934}, "sites": [["Ti", "3a", 0, 0, 0], ["Ta", "3a", 0, 0, 0.2001], ["Ta", "3a", 0, 0, 0.3997], ["Ta", "3a", 0, 0, 0.6004], ["Ta", "3a", 0, 0, 0.7999], ["S", "3a", 0, 0, 0.0495], ["S", "3a", 0, 0, 0.0833], ["S", "3a", 0, 0, 0.2501], ["S", "3a", 0, 0, 0.284], ["S", "3a", 0, 0, 0.4497], ["S", "3a", 0, 0, 0.4835], ["S", "3a", 0, 0, 0.6504], ["S", "3a", 0, 0, 0.683], ["S", "3a", 0, 0, 0.8499], ["S", "3a", 0, 0, 0.8838]], "relaxed_in": "r²SCAN+rVV10", "starting_structure": "a calculated one, made by putting other elements into a structure from the Materials Project or the Crystallography Open Database and relaxing it with the learned potential PET-OMat"}, "ground_state": {"method": "r²SCAN+rVV10", "program": "dft", "energy_above_hull_meV_per_atom": 36, "magnetic_order": "ferromagnetic", "kind_of_order_is_decided_in_this_method": false}, "notes_on_the_results": {"notes": ["The plasma frequency is 2.51 eV in the ab plane and 0.17 along c, with a root mean square of 2.05.", "The resistivity times λ is 21.8 × 10⁻¹⁶ Ω m² in the ab plane and 4600 along c, with a harmonic mean of 32.7. A product of over 999 isn't given as a value, since it is only rough, and the k-mesh's noise can make it far too low.", "The mean plasma frequency is 1.59 eV for the majority spin and 1.30 eV for the minority spin, which add in squares. In these sums the two spins have 0.13 and 0.41 states per eV and atom, with root-mean-square velocities of 3.77 and 1.75 × 10⁵ m/s. With one relaxation time, the current's spin polarisation is 20%, in favour of the majority spin.", "A plasma frequency under 0.2 eV may be mostly the k-mesh's noise.", "The remaining notes are on the crystal's structure and ground state.", "The crystal's relaxation moved far from the starting structure.", "The magnetic order is undecided, since the lowest states are too close to rank with confidence. DFT often gives a metal weak moments that the real one lacks, so this one's may not be real."]}, "run_times": {"this_property": ["r²SCAN+rVV10 single point with band energies, 11 runs (15 atoms, 512 k-points, spin-polarised): from 40 s (bands at 40 k-points) to 1.8 min (bands at 320 k-points) on 16 vCPUs (AMD EPYC), summing to 14 min.", "BoltzTraP2, band interpolation and Boltzmann transport, 5 runs (15 atoms, 12 bands): from 4 s (40 irreducible k-points) to 19 s (1,344 irreducible k-points) on 4 vCPUs (AMD EPYC), summing to 37 s.", "Together these used 3.8 vCPU-hours."]}}